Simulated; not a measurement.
{"formula": "SnHPO4", "space_group": "P2_1/c", "property": "Mössbauer parameters", "of": {"nucleus": "119Sn"}, "method": {"name": "r²SCAN+rVV10", "program": "dft", "known_error": "In our tests its isomer shifts missed 27 measured ones by 0.12 mm/s on average, and its splittings were typically a quarter off, and too large for tin(II)."}, "notes": ["The parameters are for atoms at rest. Velocities are for the γ ray of 23.87 keV. The splitting has the sign of eQVzz, for the excited level's tabulated quadrupole moment Q of −132 mb (Stone, IAEA, INDC(NDS)-0833, 2021).", "The isomer shift is against CaSnO₃ or SnO₂, from the density at the nucleus by a straight line that is fitted to the measured shifts of 27 sites. How well it ranks similar crystals hasn't been tested.", "Spin–orbit coupling is left out, which can move the gradients at and beside Sn. In our tests it moved some heavy elements' by next to nothing, and Bi's in Bi₂Se₃ by over half.", "The remaining notes are on the crystal's structure and ground state.", "The gap in r²SCAN+rVV10 is typically 20 to 30% too narrow, by our tests."], "structure": {"cell": {"a": 4.595, "b": 13.431, "c": 5.753, "beta": 98.37}, "sites": [["Sn", "4e", 0.0609, 0.1552, 0.119], ["H", "4e", 0.4118, 0.0131, 0.7093], ["P", "4e", 0.4184, 0.6506, 0.9251], ["O", "4e", 0.186, 0.7183, 0.7864], ["O", "4e", 0.3127, 0.2135, 0.4658], ["O", "4e", 0.3039, 0.59, 0.1151], ["O", "4e", 0.4878, 0.0805, 0.7699]], "relaxed_in": "r²SCAN+rVV10", "starting_structure": "a measured one from the Crystallography Open Database"}, "values": {"sites": {"Sn": {"isomer_shift_mm_per_s": 3.75, "quadrupole_splitting_mm_per_s": 1.73, "Vzz_1e21_V_per_m2": -20.9, "asymmetry": 0.09, "Vzz_axis": "at 23° to its shortest bond (to O)"}}}, "ground_state": {"method": "r²SCAN+rVV10", "program": "dft", "energy_above_hull_meV_per_atom": 0, "magnetic_order": "none"}, "notes_on_the_results": {"notes": ["By Löwdin's projections, Sn's valence shell holds 1.81 s and 1.19 p electrons, of which the p orbital along the axis of Vzz holds 0.54 electrons, and the two across it 0.33 each on average. These counts move charge from anions to cations, so they compare only between sites with like neighbours, and to about 0.03 electron. In our tests such counts followed large changes of a gradient, but not always those of about 10%. In a few test crystals an s electron was worth about +3.6 mm/s of shift, and a p electron −0.4."]}, "run_times": {"this_property": ["r²SCAN+rVV10 single point with electric field gradients (28 atoms, 112 k-points): 17 s on 16 vCPUs (AMD EPYC).", "r²SCAN+rVV10 single point (28 atoms, 112 k-points): 19 s on 16 vCPUs (AMD EPYC).", "Together these used 9.6 vCPU-minutes."]}}